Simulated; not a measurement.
{"material": "amorphous Zr₀.₈Ta₀.₂O₂.₁ on GaN", "family": "amorphous insulators on GaN and silicon carbide", "design": {"channel": "GaN", "host": "Zr", "guest": "Ta", "share": 0.2, "nitrogen": 0}, "what": "one cell of amorphous Zr₀.₈Ta₀.₂O₂.₁", "formula": "Ta6Zr24O63", "method": "Quenched from the melt with the learned potential PET-MAD, which also gave the vibrations, and relaxed with its cell in r²SCAN (our DFT code). The gap with vibrations is from one snapshot, so its difference from the gap at rest is noisy. A gap is at Γ. It passes over one filled level for every 20 anions, and up to as many empty ones that are spread over fewer than ten atoms. The optical permittivity is from r²SCAN in VASP.", "check_against_measurements": {"summary": "Barriers for holes were compared with 18 photoemission values from three groups, mostly of simple oxides on GaN. A change of insulator within one group's values was 0.63 eV off, against 1.03 eV for predicting no change, but among the metal oxides alone it was hardly better than predicting no change. Barriers for electrons failed the same check (1.6 eV off, no better than no change), and oxynitrides, the interface's own dipole and the other properties are unchecked.", "properties": {"barrier for holes": {"bar": "missed, with an error in a change of 0.63 eV, where 0.5 was allowed and predicting no change gives 1.03", "least_change_taken_as_resolved": "0.65 eV"}}, "failed": {"barrier for electrons": "an error in a change of 1.63 eV, against a bar of 0.50 and 1.60 for predicting no change"}}, "known_limit": "Against 12 measured cases on GaN and SiC, ten of this method's conduction edges were within about 0.8 eV, as often high as low. MgO's was about 3 eV too low, and that of an oxide of Al and Ti 1.5 eV too high. So a change in the barrier for electrons between insulators was no better than predicting none.", "caveats": ["By our own rule, a cell is partly crystallised if its cations' strongest Bragg peak is over half a perfect crystal's. Glassy ones have 0.15 to 0.4 of it, and some lie between.", "The hybrid's gaps of these glasses can miss those of real films by about 2 eV either way. Silica's is 9.9 eV against a measured 8.9 (Afanas'ev and Stesmans, 2000), and MgO's barriers on GaN are 2.3 eV for holes and 0.1 for electrons, against a measured 1.2 and 2.8 (Supardan and colleagues, 2019)."], "quench_ps": 13.8, "partly_crystallised": false, "density_g_cm3": 5.73, "optical_permittivity_zz": 4.438, "gap_ev": {"r2scan": 4.22, "hse06": 5.304, "dielectric_dependent_pbe0": 5.839, "dielectric_dependent_pbe0_with_vibrations": 5.473}, "cations": {"Ta": {"anions_around": 6.0, "median_bond_angstrom": 1.957}, "Zr": {"anions_around": 6.542, "median_bond_angstrom": 2.132}}, "largest_force_left_ev_angstrom": 0.037, "structure_from_learned_potential": {"lattice_angstrom": [[10.75, 0.0, 0.0], [0.0, 10.75, 0.0], [0.0, 0.0, 10.75]], "sites_fractional": [["Zr", 0.9744, 0.5803, 0.2116], ["Zr", 0.1865, 0.3245, 0.5692], ["O", 0.0165, 0.4037, 0.2851], ["Ta", 0.9114, 0.8406, 0.4381], ["O", 0.4529, 0.6434, 0.1163], ["O", 0.8053, 0.9936, 0.5298], ["O", 0.3957, 0.3958, 0.2498], ["Zr", 0.9728, 0.6643, 0.9195], ["O", 0.5864, 0.9702, 0.4201], ["O", 0.008, 0.5043, 0.7941], ["O", 0.2692, 0.9622, 0.5242], ["O", 0.0432, 0.9502, 0.4989], ["Zr", 0.6216, 0.8809, 0.5769], ["O", 0.56, 0.6923, 0.6031], ["O", 0.5554, 0.2256, 0.2645], ["O", 0.6108, 0.2178, 0.5097], ["O", 0.201, 0.588, 0.9483], ["O", 0.791, 0.2773, 0.3089], ["O", 0.2656, 0.8253, 0.029], ["O", 0.8414, 0.5361, 0.3726], ["Ta", 0.2102, 0.066, 0.3901], ["O", 0.3789, 0.1596, 0.819], ["Zr", 0.9183, 0.5697, 0.6502], ["O", 0.72, 0.8873, 0.7358], ["Zr", 0.3605, 0.5847, 0.2796], ["O", 0.0911, 0.1874, 0.4429], ["Zr", 0.1292, 0.8431, 0.6515], ["O", 0.4097, 0.5719, 0.8215], ["O", 0.1533, 0.1583, 0.6738], ["O", 0.9151, 0.0134, 0.0122], ["Ta", 0.2619, 0.4398, 0.8879], ["Zr", 0.5748, 0.4243, 0.9038], ["Zr", 0.6622, 0.585, 0.4755], ["Zr", 0.7091, 0.284, 0.6771], ["O", 0.9504, 0.5065, 0.0338], ["O", 0.3659, 0.6545, 0.4473], ["Zr", 0.8397, 0.0218, 0.8459], ["O", 0.8513, 0.2287, 0.5258], ["O", 0.1806, 0.6103, 0.2307], ["Zr", 0.3014, 0.7369, 0.8591], ["Zr", 0.9767, 0.1073, 0.6037], ["Zr", 0.4572, 0.3011, 0.4199], ["O", 0.8214, 0.6577, 0.7776], ["O", 0.5763, 0.2308, 0.9977], ["O", 0.8531, 0.934, 0.3024], ["Zr", 0.1647, 0.801, 0.1917], ["O", 0.0212, 0.4178, 0.5482], ["O", 0.7131, 0.0701, 0.1878], ["O", 0.7582, 0.385, 0.8442], ["O", 0.7617, 0.7536, 0.4895], ["O", 0.5825, 0.598, 0.3082], ["Zr", 0.5303, 0.0601, 0.8828], ["Zr", 0.7143, 0.0994, 0.3906], ["O", 0.0987, 0.7597, 0.821], ["O", 0.9057, 0.1981, 0.7669], ["O", 0.3919, 0.3768, 0.9911], ["O", 0.548, 0.3609, 0.7353], ["O", 0.6787, 0.1315, 0.7837], ["O", 0.2716, 0.7086, 0.6679], ["Ta", 0.6367, 0.6122, 0.1377], ["O", 0.0067, 0.7446, 0.3278], ["Zr", 0.7217, 0.251, 0.1321], ["Zr", 0.4411, 0.8569, 0.1044], ["O", 0.4359, 0.0464, 0.065], ["O", 0.2572, 0.9318, 0.7698], ["O", 0.1363, 0.3275, 0.9236], ["O", 0.3206, 0.1573, 0.2894], ["O", 0.8785, 0.2562, 0.0459], ["O", 0.8362, 0.7987, 0.9555], ["O", 0.2611, 0.4266, 0.7083], ["O", 0.34, 0.1933, 0.5328], ["O", 0.628, 0.8026, 0.1057], ["Zr", 0.6712, 0.7737, 0.8764], ["Ta", 0.3254, 0.0688, 0.6811], ["Ta", 0.9029, 0.3755, 0.4099], ["O", 0.4897, 0.9914, 0.6818], ["O", 0.3453, 0.8105, 0.2553], ["O", 0.6525, 0.4352, 0.1074], ["O", 0.7751, 0.4595, 0.5798], ["O", 0.8003, 0.6653, 0.1749], ["O", 0.6338, 0.6021, 0.9469], ["O", 0.6824, 0.9693, 0.9577], ["Zr", 0.4224, 0.2352, 0.1354], ["Zr", 0.8021, 0.9124, 0.1168], ["O", 0.0213, 0.7369, 0.0892], ["Zr", 0.9436, 0.3506, 0.9075], ["O", 0.9788, 0.962, 0.7279], ["Zr", 0.387, 0.5663, 0.6046], ["O", 0.3011, 0.4251, 0.4704], ["O", 0.5282, 0.4573, 0.5061], ["O", 0.4773, 0.8395, 0.8988], ["O", 0.9986, 0.7224, 0.5739], ["O", 0.139, 0.9749, 0.265]]}, "structure_after_r2scan": {"lattice_angstrom": [[10.815, 0.168, 0.28], [0.168, 10.582, -0.163], [0.28, -0.163, 10.858]], "sites_fractional": [["Zr", 0.9726, 0.5776, 0.2305], ["Zr", 0.1907, 0.3332, 0.5544], ["O", 0.0332, 0.4049, 0.3022], ["Ta", 0.8969, 0.8371, 0.4551], ["O", 0.4464, 0.6702, 0.155], ["O", 0.7676, 0.9721, 0.5243], ["O", 0.4114, 0.3873, 0.2383], ["Zr", 0.0085, 0.6695, 0.9452], ["O", 0.5718, 0.9511, 0.3936], ["O", 0.9839, 0.5327, 0.8071], ["O", 0.2475, 0.9728, 0.5314], ["O", 0.0168, 0.9475, 0.518], ["Zr", 0.6044, 0.8708, 0.559], ["O", 0.535, 0.6895, 0.572], ["O", 0.5716, 0.215, 0.2571], ["O", 0.6147, 0.2061, 0.4956], ["O", 0.2058, 0.5989, 0.9431], ["O", 0.815, 0.2543, 0.3126], ["O", 0.2632, 0.8259, 0.0456], ["O", 0.8338, 0.5161, 0.3624], ["Ta", 0.2301, 0.0483, 0.3722], ["O", 0.3975, 0.1505, 0.8228], ["Zr", 0.8896, 0.5698, 0.6615], ["O", 0.6494, 0.8806, 0.7383], ["Zr", 0.3485, 0.5664, 0.2841], ["O", 0.1102, 0.1846, 0.4517], ["Zr", 0.1153, 0.8486, 0.6595], ["O", 0.3995, 0.5938, 0.8022], ["O", 0.1659, 0.1857, 0.6825], ["O", 0.9395, 0.9754, 0.0173], ["Ta", 0.2872, 0.4521, 0.8722], ["Zr", 0.6091, 0.4116, 0.9129], ["Zr", 0.6576, 0.568, 0.4701], ["Zr", 0.6889, 0.2786, 0.6501], ["O", 0.9693, 0.5043, 0.0534], ["O", 0.3401, 0.6661, 0.4359], ["Zr", 0.8656, 0.0641, 0.8835], ["O", 0.8644, 0.2187, 0.5392], ["O", 0.1823, 0.6189, 0.2237], ["Zr", 0.2986, 0.7581, 0.8565], ["Zr", 0.999, 0.1235, 0.6179], ["Zr", 0.4605, 0.291, 0.4083], ["O", 0.7385, 0.6404, 0.7397], ["O", 0.6011, 0.238, 0.0068], ["O", 0.8411, 0.91, 0.3066], ["Zr", 0.1549, 0.814, 0.206], ["O", 0.0162, 0.4205, 0.5576], ["O", 0.7367, 0.0577, 0.1734], ["O", 0.7772, 0.393, 0.8309], ["O", 0.7584, 0.7302, 0.4959], ["O", 0.5774, 0.5753, 0.3104], ["Zr", 0.5565, 0.0335, 0.8455], ["Zr", 0.7061, 0.0665, 0.3667], ["O", 0.0999, 0.7858, 0.8383], ["O", 0.9448, 0.2158, 0.7814], ["O", 0.4016, 0.3819, 0.9821], ["O", 0.5509, 0.3623, 0.7494], ["O", 0.6987, 0.1347, 0.7704], ["O", 0.2554, 0.7164, 0.6668], ["Ta", 0.6347, 0.6181, 0.1473], ["O", 0.0079, 0.7337, 0.3506], ["Zr", 0.737, 0.2486, 0.1436], ["Zr", 0.4366, 0.8688, 0.1084], ["O", 0.4514, 0.0493, 0.0553], ["O", 0.2557, 0.9421, 0.7678], ["O", 0.1486, 0.3541, 0.9017], ["O", 0.333, 0.1626, 0.2871], ["O", 0.8736, 0.2282, 0.0122], ["O", 0.8365, 0.7466, 0.9488], ["O", 0.2719, 0.4328, 0.6924], ["O", 0.3525, 0.1996, 0.5343], ["O", 0.6267, 0.8057, 0.0996], ["Zr", 0.6686, 0.76, 0.8758], ["Ta", 0.323, 0.0825, 0.6851], ["Ta", 0.9092, 0.3616, 0.4177], ["O", 0.4836, 0.0012, 0.6514], ["O", 0.3205, 0.8996, 0.2702], ["O", 0.687, 0.4406, 0.1108], ["O", 0.7738, 0.4412, 0.5646], ["O", 0.7927, 0.6727, 0.1904], ["O", 0.6053, 0.5985, 0.9651], ["O", 0.7093, 0.9627, 0.9427], ["Zr", 0.4389, 0.233, 0.1179], ["Zr", 0.8154, 0.8796, 0.113], ["O", 0.0044, 0.7556, 0.1167], ["Zr", 0.9561, 0.3635, 0.9056], ["O", 0.976, 0.9799, 0.7439], ["Zr", 0.3761, 0.5793, 0.5914], ["O", 0.302, 0.4315, 0.4472], ["O", 0.5236, 0.4438, 0.5123], ["O", 0.4717, 0.8418, 0.9065], ["O", 0.976, 0.7263, 0.6026], ["O", 0.1021, 0.9874, 0.2819]]}, "run_times": ["r²SCAN and HSE06 on the channel's crystal in our DFT code (4 atoms): 11 s on 16 vCPUs (Intel Xeon).", "melt, quench and vibrations of the glass with PET-MAD, 6 runs (93 atoms): 1,764 to 1,951 s each on 4 vCPUs (AMD EPYC).", "r²SCAN relaxation of the glass in our DFT code, 6 runs (93 atoms): 109 to 373 s each on 16 vCPUs (AMD EPYC, Intel Xeon).", "levels of the glass in our DFT code, once with HSE06 and twice with dielectric-dependent PBE0, 6 runs (93 atoms): 173 to 375 s each on 16 vCPUs (AMD EPYC).", "melt and quench of the insulator on the channel with PET-MAD, 10 runs (270 atoms): 795 to 1,571 s each on 16 vCPUs (AMD EPYC, Intel Xeon).", "r²SCAN relaxation of the stack in our DFT code, 10 runs (360 atoms): 371 to 1,158 s each on 16 vCPUs (AMD EPYC, Intel Xeon)."]}